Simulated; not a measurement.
{"formula": "Nd2AuP2O", "space_group": "C2/m", "property": "plasma frequency and Fermi velocity", "method": {"name": "r²SCAN", "program": "Our DFT code and BoltzTraP2 26.3.1", "known_error": "In our tests on 28 metals, its plasma frequencies missed the measured ones by 13% in the median and were mostly too high, most of all in the magnets Fe and FeSn, at 1.7 and 2.6 times the measured."}, "notes": ["BoltzTraP2 interpolated the bands from 4988 irreducible k-points. The sums over the Fermi surface are at 300 K, without spin–orbit coupling. The plasma frequency is Drude's, unscreened. All electrons are taken to have one mean free path λ, which isn't calculated. Correlations that make electrons heavier are left out.", "The remaining notes are on the crystal's structure and ground state.", "Nd is calculated as trivalent, with its 4f electrons held in the core, so their moment and levels are left out. Its PAW file is pslibrary's, regenerated with an added f projector that was set by agreement with VASP.", "The ground state's values with spin–orbit coupling are our DFT code's without it, plus the changes that VASP finds in r²SCAN, since our DFT code can't add it with our PAW files that hold 4f electrons in the core."], "caution": "Some of these results are doubtful; see the notes after them.", "values": {"plasma_frequency_eV": 1.13, "rms_fermi_velocity_1e5_m_per_s": 3.84, "resistivity_times_mean_free_path_1e-16_ohm_m2": 159, "lowest_plasma_frequency_eV": 0.69, "highest_plasma_frequency_eV": 1.34, "resistivity_times_mean_free_path_along_best_axis_1e-16_ohm_m2": 118, "resistivity_times_mean_free_path_along_worst_axis_1e-16_ohm_m2": 308}, "structure": {"cell": {"a": 15.27, "b": 4.225, "c": 9.926, "beta": 130.83}, "sites": [["Nd", "4i", 0.1326, 0, 0.3132], ["Nd", "4i", 0.1751, 0, 0.7327], ["Au", "4i", 0.4133, 0, 0.1266], ["P", "4i", 0.1456, 0, 0.0261], ["P", "4i", 0.4506, 0, 0.5459], ["O", "4i", 0.2792, 0, 0.631]], "relaxed_in": "r²SCAN", "starting_structure": "a measured one from the Crystallography Open Database"}, "ground_state": {"method": "r²SCAN", "program": "our DFT code", "energy_above_hull_meV_per_atom": 0, "magnetic_order_without_4f_moments": "none"}, "notes_on_the_results": {"notes": ["The plasma frequency is 1.34 eV at 12° from the normal to the ab plane, 1.24 along b and 0.69 at 12° from a, with a root mean square of 1.13.", "The resistivity times λ is 118 × 10⁻¹⁶ Ω m² at 12° from the normal to the ab plane, 140 along b and 308 at 12° from a, with a harmonic mean of 159.", "In this method it has few carriers, whose number rests on a slight overlap of the bands, so these figures are only rough.", "The remaining notes are on the crystal's structure and ground state.", "The ground state's bands, in r²SCAN, touch or overlap only slightly, and that functional can close a real gap."]}, "run_times": {"this_property": ["Our DFT code, r²SCAN single point with band energies, 11 runs (12 atoms, 192 k-points): from 11 s (bands at 85 k-points) to 47 s (bands at 1,700 k-points) on 16 vCPUs (AMD EPYC), summing to 4.2 min.", "BoltzTraP2, band interpolation and Boltzmann transport, 4 runs (12 atoms): from 3 s (3 bands, 85 irreducible k-points) to 15 s (3 bands, 1,700 irreducible k-points) on 4 vCPUs (AMD EPYC), summing to 25 s.", "BoltzTraP2, band interpolation and Boltzmann transport (12 atoms, 3 bands, 4,988 irreducible k-points): 40 s on 32 vCPUs (AMD EPYC).", "Together these used 91 vCPU-minutes."]}}